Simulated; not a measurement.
{"formula": "TiNiPt6", "space_group": "P4/mmm", "property": "magnetocrystalline anisotropy and orbital moments", "method": {"name": "r²SCAN with spin–orbit coupling, in the projected form, by second variation, summed by tetrahedra", "program": "dft", "known_error": "On 20 ferromagnetic metals in our tests, given their measured structures and orders, it had the measured easy direction for 16 and the anisotropy constant within a factor of two for 10, but another order can reverse its sign. r²SCAN has no unique form for spins that can tilt. On 60 random magnets with small cells, in the DFT code but with smearing, older PAW data and coarser k-meshes, the spin–orbit part in its multicollinear form, which we trust less, differed from the projected form's by a median of 21%, and had the other sign for 6. In the projected form, second variation came within 10% of self-consistent runs for 56 of the 58 of those that had both."}, "notes": ["With so heavy an element, second variation can be a third off a self-consistent result.", "The anisotropy is for 0 K, and includes the dipolar energy. We haven't tested the orbital moments against measurements.", "The remaining notes are on the crystal's structure and ground state.", "A non-collinear magnetic order, of which none was calculated, may be lower.", "r²SCAN can give a metal moments that are too large, or that the real one lacks, and can choose the wrong order."], "structure": {"cell": {"a": 5.499, "c": 3.886}, "sites": [["Ti", "1a", 0, 0, 0], ["Ni", "1c", 0.5, 0.5, 0], ["Pt", "2f", 0, 0.5, 0], ["Pt", "4k", 0.249, 0.249, 0.5]], "relaxed_in": "r²SCAN", "starting_structure": "a calculated one from the Alexandria database"}, "values": {"anisotropy_constant_MJ_per_m3": -0.79, "anisotropy_energy_meV_per_magnetic_atom": -0.58, "easy_plane_at_right_angles_to": "c", "direction_is_clear_of_the_k_point_error": true, "orbital_moments_μB": {"spins along c": {"Ni": 0.065}, "spins along a": {"Ni": 0.066}}}, "ground_state": {"method": "r²SCAN", "program": "dft", "energy_above_hull_meV_per_atom": 0, "magnetic_order": "antiferromagnetic"}, "notes_on_the_results": {"notes": ["In the calculated order, spins are parallel out to 3.89 Å, and opposed in all of the Ni–Ni pairs at 5.50 Å and in all at 6.73 Å. The real crystal's pattern can be another.", "Spin–orbit coupling is added to the collinear state by second variation. In r²SCAN the spin moments within atomic spheres are Ni ±1.12 μB.", "The spins lie in the plane at right angles to c. Along c they cost 0.58 meV per magnetic atom more, so K = −0.79 MJ/m³, to within about 0.08 from the k-points and how they are summed.", "In meV per magnetic atom, the energy along a less that along c is made of −0.54 from spin–orbit coupling in second variation with smearing, −0.05 from removing the smearing and +0.00 from the dipolar fields between the atoms (without a sample's shape). Half the change in each element's spin–orbit energy is Ti +0.00, Ni −0.36, Pt −0.11. That splits what two elements cause together equally between them, and would add up to the first part if second order were exact.", "Orbital moments are means over a site's atoms, projected on orthogonalised (Löwdin) atomic orbitals, in second variation, and positive where parallel to the atom's spin.", "The dipolar part is summed over the spin density of the run without spin–orbit coupling. It leaves out each atom's field on itself, taking an atom to be all the points that lie nearest to it.", "In its projected form, r²SCAN sees the spin density only along the direction that is being tested, so a tilt of the spins away from that direction has no exchange field.", "The finest k-mesh has 2,000 points. The directions' energies are summed on it by tetrahedra, which have no smearing but converge more slowly with the k-mesh. The density, the spin and orbital moments and the elements' shares have a Gaussian smearing of 0.1 eV. The PAW data and the cutoff, of 627 eV, are the defaults of the DFT code."]}, "run_times": {"this_property": ["r²SCAN single point (16 atoms, 250 k-points, spin-polarised): 86 s on 8 vCPUs (Intel Xeon).", "NumPy and SciPy, dipolar sum over the spin density: 15 s on 8 vCPUs (Intel Xeon).", "r²SCAN single point with force-theorem magnetic anisotropy, continued from the converged state (16 atoms, 250 k-points, 2,000-point k-mesh for the non-self-consistent bands, spin-polarised): 14 min on 8 vCPUs (Intel Xeon).", "Together these used 2.0 vCPU-hours."]}}